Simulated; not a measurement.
{"formula": "Y5NiIr4", "space_group": "P4/mmm", "property": "Mössbauer parameters", "of": {"nucleus": "193Ir"}, "method": {"name": "r²SCAN", "program": "dft", "known_error": "These runs use's own PAW data, which differ from the ground state's."}, "notes": ["Spin–orbit coupling is left out, which can move the gradients at and beside Ir. In our tests it moved some heavy elements' by next to nothing, and Bi's in Bi₂Se₃ by over half."], "structure": {"cell": {"a": 3.363, "c": 17.495}, "sites": [["Y", "1a", 0, 0, 0], ["Y", "2g", 0, 0, 0.2008], ["Y", "2g", 0, 0, 0.4012], ["Ni", "1d", 0.5, 0.5, 0.5], ["Ir", "2h", 0.5, 0.5, 0.1008], ["Ir", "2h", 0.5, 0.5, 0.303]], "relaxed_in": "r²SCAN", "starting_structure": "a calculated one from the Alexandria database"}, "values": {"sites": {"Ir1": {"isomer_shift_mm_per_s": 1.37, "quadrupole_splitting_mm_per_s": 0.99, "Vzz_1e21_V_per_m2": 6.39, "asymmetry": 0, "Vzz_axis": "along c"}, "Ir2": {"isomer_shift_mm_per_s": 1.41, "quadrupole_splitting_mm_per_s": 0.8, "Vzz_1e21_V_per_m2": 5.18, "asymmetry": 0, "Vzz_axis": "along c"}}, "mean_isomer_shift_mm_per_s": 1.39}, "ground_state": {"method": "r²SCAN", "program": "dft", "energy_above_hull_meV_per_atom": 45, "magnetic_order": "none"}, "notes_on_the_results": {"notes": ["The parameters are for atoms at rest. Velocities are for the γ ray of 73 keV. The splitting has the sign of eQVzz, for the ground level's tabulated quadrupole moment Q of +751 mb (Stone, IAEA, INDC(NDS)-0833, 2021). A site's number counts its element's sites in the structure's order.", "By Löwdin's projections in the DFT code, Ir1's d orbitals hold 8.14 electrons, and dxy + dx²−y² − (dxz + dyz)/2 − dz² is −0.05, with z along the axis of Vzz; Ir2's d orbitals hold 8.14 electrons, and dxy + dx²−y² − (dxz + dyz)/2 − dz² is −0.05, with z along the axis of Vzz. These counts move charge from anions to cations, so they compare only between sites with like neighbours, and to about 0.03 electron. A positive imbalance makes Vzz more positive, but uneven p orbitals, which aren't counted, often outweigh it.", "The isomer shift is against Ir metal, from the density at the nucleus by a straight line that is fitted to the measured shifts of 7 sites. So few sites make the known error itself unsure, and five of them are complex ions, which we calculated in salts of our own choice."]}, "run_times": {"this_property": ["r²SCAN single point with electric field gradients (10 atoms, 1,944 k-points): 66 s on 4 vCPUs (Intel Xeon).", "r²SCAN single point with electric field gradients on a coarser k-mesh as a check (10 atoms, 968 k-points): 84 s on 4 vCPUs (Intel Xeon).", "r²SCAN single point (10 atoms, 484 k-points): 27 s on 4 vCPUs (AMD EPYC).", "Together these used 12 vCPU-minutes."]}}